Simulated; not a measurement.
{"formula": "Fe3Ge2", "space_group": "R-3m", "property": "electric field gradients and quadrupole couplings", "method": {"name": "r²SCAN", "program": "dft", "known_error": "In our tests on 74 crystals, none a known magnet or with a U, 83 quadrupole couplings lay typically 10% from the measured ones, but small ones can be far off, and in four salts with nearly degenerate d orbitals Fe's Mössbauer splittings were mostly 1.6 to 3 times too large."}, "notes": ["The gradients are for atoms at rest. Vzz is the tensor's principal value of largest size. A coupling is the size of eQVzz/h, for the isotope's tabulated quadrupole moment Q (Stone, IAEA, INDC(NDS)-0833, 2021). A site's number counts its element's sites in the structure's order.", "The gradients are those of the magnetic state, whose order, uneven filling of the orbitals or slight distortion can give a site a gradient or an asymmetry that the structure's symmetry forbids. Where it makes a site's atoms differ, the largest is given. An NQR line leaves out the hyperfine field of that order, which would split it.", "The remaining notes are on the crystal's structure and ground state.", "r²SCAN puts the magnetic metals Cr, Fe and Co too low in energy beside many of their compounds, so one that has been made can seem unstable, most of all where that element is among its competing phases.", "r²SCAN can give a metal moments that are too large, or that the real one lacks, and can choose the wrong order."], "caution": "Some of these results are doubtful; see the notes after them.", "values": {"sites": {"Fe": {"Vzz_1e21_V_per_m2": -5.53, "asymmetry": 0.01}, "Ge1": {"Vzz_1e21_V_per_m2": 8.1, "asymmetry": 0.0, "Vzz_axis": "along c", "isotope": "73Ge", "quadrupole_coupling_size_MHz": 38.4, "highest_NQR_line_MHz": 6.4}, "Ge2": {"Vzz_1e21_V_per_m2": -16.2, "asymmetry": 0.0, "Vzz_axis": "along c", "isotope": "73Ge", "quadrupole_coupling_size_MHz": 76.7, "highest_NQR_line_MHz": 12.8}}}, "structure": {"cell": {"a": 5.009, "c": 19.053}, "sites": [["Fe", "18h", 0.1649, 0.8351, 0.4398], ["Ge", "6c", 0, 0, 0.1153], ["Ge", "6c", 0, 0, 0.3325]], "relaxed_in": "r²SCAN", "starting_structure": "a guess, made by putting other elements into another crystal's structure, and relaxing or resizing it with learned potentials"}, "ground_state": {"method": "r²SCAN", "program": "dft", "energy_above_hull_meV_per_atom": 24, "magnetic_order": "antiferromagnetic"}, "notes_on_the_results": {"notes": ["By Löwdin's projections, Ge1's p orbital along the axis of Vzz holds 0.96 electrons, and the two across it 1.10 each on average; Ge2's p orbital along the axis of Vzz holds 1.22 electrons, and the two across it 0.90 each on average. These counts move charge from anions to cations, so they compare only between sites with like neighbours, and to about 0.03 electron. In our tests such counts followed large changes of a gradient, but not always those of about 10%.", "At Fe, a coarser mesh of k-points may change the gradient by up to a quarter, or by 0.04 × 10²¹ V/m² where it is small."]}, "run_times": {"this_property": ["r²SCAN single point with electric field gradients, 2 runs (20 atoms, spin-polarised): 28 s (432 k-points) and 41 s (784 k-points) on 16 vCPUs (AMD EPYC).", "r²SCAN single point (20 atoms, 400 k-points, spin-polarised): 29 s on 16 vCPUs (AMD EPYC).", "Together these used 26 vCPU-minutes."]}}